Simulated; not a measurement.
{"material": "amorphous SiO₂/largely crystalline HfO₂ with an oxide layer of 50% Gd and 50% La", "family": "dipole layers between amorphous silica and largely crystalline hafnia", "design": {"dopant": "La", "codopant": "Gd", "share": 50}, "added_cations_1e14_per_cm2": {"Gd": 3.63, "La": 3.63}, "method": "Learned potentials made this structure. NEP89 quenched the two films, and PET-MAD relaxed them, and then, with every mass set to 25 u, melted the middle of the stack at 5000 K, held it at 3200 K for 4.5 ps, cooled it to 1400 K in 9 ps and then to 100 K, and relaxed it. r²SCAN in VASP at 420 eV (PAW, Γ point, dipole correction) then relaxed it for up to 12 steps, towards 0.12 eV/Å. Atoms tagged 0 stayed where the potentials put them, and those tagged 2 moved as one body. A threshold shift is the vacuum step of a blank, which is the same stack with a layer of HfO₂, less this stack's. The learned potential is poor for open 4f shells, so it melted Y in place of Gd, and only the DFT relaxation tells the two apart. There Gd is trivalent, with its 4f electrons held in the core, so their levels are left out of the gap. Our DFT code has no PAW file of Eu, Gd or Yb with 4f in the core, so VASP calculated these cells. The undoped ones are our DFT code's.", "check_against_measurements": "This method missed its check: for six elements, differences between mean shifts were 0.32 V off, where 0.25 was allowed and predicting no change gives 0.44. That supports a large change's direction, and not its size. The other quantities are unchecked. Measured with Gd alone, in other stacks: about −0.35 V from a cap of unknown dose, though +0.11 V without the gate's silicon overlayer (Caraveo-Frescas et al., Applied Physics Letters, 2012).", "limits": "There is no silicon channel, gate metal or fixed charge, and the layer was put at the interface by hand. The potentials have no explicit long-range electrostatics. PET-MAD's energies favour large dipoles more than r²SCAN's do, so it probably exaggerates differences between layers. The slab's free faces can set its gap. The melt's height is fixed by an assumed volume for each oxide, which the added thickness mostly repeats.", "note": "This is one small glass. Its step scatters from glass to glass by 0.6 to 1.2 V, depending on the layer, so only the mean of many is a prediction. A state's shares are of its weight inside VASP's PAW spheres, and another division would give other shares.", "zero_of_the_shifts": "The blank only adds HfO₂ to HfO₂, which should shift nothing, yet its vacuum step lies 0.26 ± 0.05 V from that of the stack with no layer, for an unknown cause. So the zero of these shifts is unsure by about that much, and those from the blank were mostly more negative than the measured ones.", "threshold_shift_of_all_cells_V": {"mean": -0.617, "standard_error": 0.077, "cells": 128, "mean_from_the_stack_with_no_layer": -0.352}, "r2SCAN": {"vacuum_step_hafnia_less_silica_eV": -1.833, "slab_gap_eV": 3.858, "highest_filled_state_shares": {"Si": 0.0, "O": 0.96, "Hf": 0.0, "La": 0.03, "Gd": 0.0}, "lowest_empty_state_shares": {"Si": 0.0, "O": 0.14, "Hf": 0.86, "La": 0.0, "Gd": 0.0}, "threshold_shift_V": 0.441, "largest_force_left_eV_per_angstrom": 0.409, "dopants": {"Gd": {"effective_coordination_number": 5.67, "oxygen_bond_angstrom": 2.317, "share_of_its_oxygens_on_Si": 0.43, "share_of_its_oxygens_on_Hf": 0.61}, "La": {"effective_coordination_number": 5.22, "oxygen_bond_angstrom": 2.41, "share_of_its_oxygens_on_Si": 0.63, "share_of_its_oxygens_on_Hf": 0.37}}, "Si_O_Si_bridges": 41, "oxygens_on_one_Si": 14, "O_O_bonds": 0}, "structure_from_the_learned_potentials": {"cell_angstrom": [10.5, 10.5, 29.0], "elements": "Si O O O O O O O O O Si Si O Si O O O O O Si O O Si Si Si O O Si O O O O O Si Si Si Si O O O Si O Si O O Si O Si O O O O O O O Si Si O O Si O Si Si O O Si O O O O O Si Hf Hf O Hf Hf O O O Hf O Hf O O O O O O O O O O O Hf Hf O O O O O O O O O O O Hf O O O Hf O Hf Hf O Hf O O Hf O Hf Hf O O Hf O O Hf O O Hf Hf O Hf O O O Hf O Hf O O Hf La Gd La O O O O La O O Gd O O Gd O Gd La O O O", "tags": "01001000000011111010000110011010001111010101011010101011001001100001111011121212221222222221112211222112122112121211121212221112211121211112122111111111111111111111", "positions_angstrom": [[1.001, 0.464, 6.222], [3.202, 3.093, 11.954], [0.733, 9.462, 5.596], [10.414, 1.648, 5.881], [2.675, 8.039, 11.586], [9.079, 9.995, 8.56], [3.467, 5.588, 7.435], [7.79, 6.24, 5.234], [2.524, 7.428, 5.609], [0.857, 7.606, 7.547], [3.625, 1.691, 6.686], [9.263, 5.832, 5.817], [9.413, 5.298, 12.077], [3.752, 7.782, 12.803], [5.926, 3.174, 12.197], [9.986, 2.802, 11.953], [5.272, 7.972, 12.081], [1.061, 4.887, 7.784], [0.859, 9.197, 9.968], [0.24, 6.236, 8.177], [2.949, 3.075, 7.173], [9.174, 3.035, 7.914], [0.988, 7.881, 5.945], [7.345, 6.838, 15.156], [2.95, 4.54, 11.159], [4.939, 6.402, 5.286], [7.831, 2.153, 5.856], [9.107, 1.694, 11.136], [0.049, 6.29, 9.77], [4.55, 7.909, 7.366], [4.774, 1.723, 10.254], [6.599, 3.22, 7.914], [0.977, 0.293, 7.828], [2.572, 4.368, 8.047], [9.602, 3.946, 13.026], [0.081, 10.367, 9.13], [0.177, 6.05, 11.359], [7.213, 9.074, 10.449], [10.41, 6.859, 5.225], [3.656, 9.075, 13.785], [3.802, 6.824, 6.401], [8.317, 0.855, 12.304], [9.294, 2.764, 6.29], [8.025, 2.218, 10.066], [5.089, 1.95, 6.018], [5.646, 8.546, 10.629], [2.766, 4.105, 9.601], [7.906, 3.385, 8.891], [0.98, 9.927, 12.585], [3.947, 0.714, 7.92], [4.676, 1.132, 12.94], [9.305, 6.053, 7.441], [10.289, 0.962, 10.278], [6.349, 5.993, 7.396], [0.192, 4.304, 14.149], [4.637, 2.278, 11.788], [7.565, 9.588, 8.89], [6.233, 4.165, 5.459], [1.531, 5.206, 11.669], [6.339, 5.727, 5.79], [6.504, 0.295, 8.664], [4.963, 0.527, 9.178], [1.224, 8.764, 11.499], [2.498, 0.951, 5.774], [7.126, 8.416, 7.871], [6.422, 2.822, 6.327], [9.533, 4.225, 5.565], [6.166, 7.728, 15.814], [5.659, 7.194, 9.693], [7.736, 4.726, 9.734], [4.638, 9.644, 10.011], [5.906, 7.376, 8.101], [2.053, 2.739, 19.465], [8.932, 2.872, 19.585], [0.116, 1.814, 19.274], [8.939, 7.185, 23.347], [5.445, 9.014, 19.467], [1.935, 8.439, 21.762], [3.637, 9.773, 20.12], [1.939, 0.464, 21.957], [3.688, 9.851, 22.246], [5.438, 8.439, 21.764], [7.39, 5.761, 18.377], [0.191, 6.035, 23.77], [3.688, 3.228, 23.717], [8.938, 5.712, 21.961], [0.188, 8.475, 23.719], [5.436, 3.188, 21.761], [7.184, 3.227, 23.717], [7.188, 8.477, 23.722], [3.689, 0.788, 23.771], [6.941, 7.53, 19.148], [5.984, 1.804, 16.194], [8.721, 7.778, 15.034], [3.688, 4.6, 22.246], [0.188, 9.85, 22.249], [3.367, 2.38, 15.571], [5.521, 4.913, 18.303], [0.189, 3.226, 23.715], [7.187, 0.788, 23.775], [1.939, 3.19, 21.761], [7.224, 9.83, 20.175], [9.01, 4.358, 18.194], [3.689, 6.037, 23.773], [5.644, 10.246, 17.911], [8.937, 8.439, 21.764], [5.44, 0.463, 21.957], [0.292, 0.869, 17.205], [7.105, 2.078, 19.266], [5.437, 5.714, 21.958], [3.678, 4.402, 20.141], [7.188, 9.85, 22.251], [3.576, 6.61, 13.892], [1.94, 7.184, 23.344], [5.574, 3.316, 19.681], [0.293, 5.725, 16.559], [7.352, 0.54, 16.975], [8.937, 0.463, 21.962], [7.712, 0.174, 15.054], [5.439, 1.935, 23.344], [4.11, 7.706, 18.636], [8.938, 1.935, 23.346], [5.438, 7.185, 23.347], [7.186, 6.038, 23.771], [2.145, 1.297, 17.986], [4.095, 1.242, 17.047], [4.126, 2.166, 18.978], [0.189, 0.787, 23.771], [1.939, 1.936, 23.344], [1.783, 6.708, 19.23], [0.157, 9.415, 20.143], [1.99, 8.71, 19.501], [7.187, 4.6, 22.246], [0.21, 4.236, 20.141], [0.189, 4.6, 22.245], [2.018, 4.226, 18.125], [7.323, 4.548, 20.116], [9.419, 6.996, 18.638], [8.794, 8.72, 19.6], [1.941, 5.714, 21.954], [0.33, 5.473, 18.549], [3.684, 8.478, 23.716], [8.937, 3.189, 21.762], [3.589, 5.768, 18.516], [2.231, 4.404, 15.355], [6.709, 1.791, 13.868], [2.584, 0.547, 14.11], [3.332, 6.034, 16.599], [0.154, 7.575, 11.978], [3.485, 10.146, 16.104], [8.874, 9.643, 17.788], [9.266, 9.601, 13.619], [1.249, 9.16, 17.755], [8.317, 3.436, 13.928], [9.335, 3.846, 15.967], [4.219, 5.446, 11.374], [0.134, 10.094, 15.515], [10.184, 8.093, 16.63], [7.736, 5.706, 16.355], [4.089, 7.984, 15.737], [6.526, 5.395, 11.611], [8.864, 1.843, 17.26], [7.042, 6.166, 13.748], [0.583, 2.489, 16.113]]}, "structure_after_r2SCAN": {"cell_angstrom": [10.5, 10.5, 29.0], "elements": "Si O O O O O O O O O Si Si O Si O O O O O Si O O Si Si Si O O Si O O O O O Si Si Si Si O O O Si O Si O O Si O Si O O O O O O O Si Si O O Si O Si Si O O Si O O O O O Si Hf Hf O Hf Hf O O O Hf O Hf O O O O O O O O O O O Hf Hf O O O O O O O O O O O Hf O O O Hf O Hf Hf O Hf O O Hf O Hf Hf O O Hf O O Hf O O Hf Hf O Hf O O O Hf O Hf O O Hf La Gd La O O O O La O O Gd O O Gd O Gd La O O O", "tags": "01001000000011111010000110011010001111010101011010101011001001100001111011121212221222222221112211222112122112121211121212221112211121211112122111111111111111111111", "positions_angstrom": [[1.001, 0.464, 6.222], [3.342, 3.17, 11.988], [0.733, 9.462, 5.596], [10.414, 1.648, 5.881], [2.798, 8.038, 11.457], [9.079, 9.995, 8.56], [3.467, 5.588, 7.435], [7.79, 6.24, 5.234], [2.524, 7.428, 5.609], [0.857, 7.606, 7.547], [3.625, 1.691, 6.686], [9.263, 5.832, 5.817], [9.572, 5.433, 12.104], [3.798, 7.748, 12.733], [6.057, 3.273, 12.185], [10.01, 2.937, 11.704], [5.334, 8.013, 12.097], [1.061, 4.887, 7.784], [0.929, 9.206, 9.9], [0.24, 6.236, 8.177], [2.949, 3.075, 7.173], [9.174, 3.035, 7.914], [0.988, 7.881, 5.945], [7.723, 6.899, 14.986], [3.054, 4.576, 11.107], [4.939, 6.402, 5.286], [7.831, 2.153, 5.856], [9.124, 1.74, 11.059], [0.088, 6.353, 9.767], [4.55, 7.909, 7.366], [4.838, 1.81, 10.22], [6.599, 3.22, 7.914], [0.977, 0.293, 7.828], [2.572, 4.368, 8.047], [9.808, 4.004, 12.888], [0.087, 10.355, 9.109], [0.314, 6.16, 11.344], [7.238, 9.095, 10.452], [10.41, 6.859, 5.225], [3.592, 8.988, 13.759], [3.802, 6.824, 6.401], [8.406, 0.964, 12.303], [9.294, 2.764, 6.29], [7.985, 2.185, 10.021], [5.089, 1.95, 6.018], [5.666, 8.594, 10.637], [2.789, 4.073, 9.593], [7.906, 3.385, 8.891], [1.23, 10.068, 12.438], [3.947, 0.714, 7.92], [4.879, 1.157, 12.87], [9.305, 6.053, 7.441], [10.287, 0.935, 10.263], [6.349, 5.993, 7.396], [0.576, 4.152, 13.889], [4.792, 2.344, 11.767], [7.565, 9.588, 8.89], [6.233, 4.165, 5.459], [1.671, 5.308, 11.617], [6.339, 5.727, 5.79], [6.504, 0.295, 8.664], [4.975, 0.569, 9.179], [1.384, 8.839, 11.413], [2.498, 0.951, 5.774], [7.126, 8.416, 7.871], [6.422, 2.822, 6.327], [9.533, 4.225, 5.565], [6.555, 7.774, 15.68], [5.66, 7.247, 9.694], [7.819, 4.73, 9.729], [4.659, 9.717, 10.067], [5.906, 7.376, 8.101], [2.568, 2.761, 19.244], [9.505, 2.885, 19.281], [0.693, 1.818, 19.139], [9.527, 7.189, 23.036], [6.017, 8.995, 19.207], [2.524, 8.443, 21.452], [4.213, 9.752, 19.84], [2.527, 0.468, 21.647], [4.276, 9.855, 21.936], [6.026, 8.443, 21.454], [7.957, 5.783, 18.127], [0.779, 6.039, 23.46], [4.276, 3.232, 23.407], [9.526, 5.716, 21.65], [0.776, 8.479, 23.409], [6.025, 3.192, 21.451], [7.772, 3.231, 23.406], [7.776, 8.481, 23.412], [4.278, 0.792, 23.46], [7.528, 7.554, 18.868], [6.492, 2.047, 16.269], [9.077, 7.857, 14.784], [4.277, 4.604, 21.936], [0.776, 9.854, 21.938], [3.91, 2.556, 15.399], [6.086, 4.942, 18.04], [0.777, 3.23, 23.405], [7.775, 0.792, 23.465], [2.527, 3.194, 21.451], [7.8, 9.836, 19.879], [9.588, 4.424, 17.951], [4.277, 6.041, 23.463], [6.151, 10.266, 17.708], [9.526, 8.443, 21.454], [6.028, 0.467, 21.646], [0.789, 0.804, 17.037], [7.64, 2.073, 18.97], [6.025, 5.718, 21.647], [4.273, 4.437, 19.87], [7.776, 9.854, 21.94], [3.656, 6.516, 13.755], [2.528, 7.188, 23.034], [6.12, 3.339, 19.379], [0.857, 5.716, 16.254], [7.829, 0.726, 17.012], [9.525, 0.467, 21.651], [8.136, 0.397, 15.079], [6.027, 1.939, 23.034], [4.655, 7.707, 18.355], [9.526, 1.939, 23.036], [6.026, 7.189, 23.036], [7.775, 6.042, 23.46], [2.639, 1.297, 17.773], [4.565, 1.387, 16.853], [4.624, 2.178, 18.818], [0.777, 0.791, 23.461], [2.528, 1.94, 23.034], [2.358, 6.684, 18.991], [0.764, 9.405, 19.83], [2.588, 8.672, 19.209], [7.775, 4.604, 21.936], [0.779, 4.262, 19.854], [0.777, 4.604, 21.935], [2.56, 4.223, 17.884], [7.888, 4.522, 19.833], [10.004, 7.023, 18.358], [9.38, 8.734, 19.312], [2.529, 5.718, 21.644], [0.92, 5.488, 18.251], [4.272, 8.482, 23.406], [9.526, 3.193, 21.452], [4.143, 5.757, 18.242], [2.781, 4.57, 14.905], [6.907, 1.947, 13.912], [2.798, 0.658, 14.054], [3.811, 6.048, 16.374], [0.316, 7.684, 11.968], [4.044, 10.319, 15.866], [9.498, 9.756, 17.588], [9.549, 9.806, 13.555], [1.9, 9.042, 17.424], [8.589, 3.526, 13.884], [9.888, 3.757, 15.776], [4.335, 5.475, 11.248], [0.633, 10.065, 15.323], [10.69, 8.041, 16.316], [8.249, 5.788, 16.145], [4.463, 8.108, 15.686], [6.634, 5.486, 11.548], [9.484, 1.924, 17.225], [7.279, 6.206, 13.63], [1.088, 2.257, 15.763]]}, "run_times": ["melt and quench of 2 cells with the learned potential PET-MAD, 64 runs (164 atoms): 2,233 to 5,214 s each on 4 vCPUs (AMD EPYC, Intel Xeon).", "r²SCAN relaxation in VASP, 128 runs (164 atoms): 1,324 to 6,794 s each on 16 vCPUs (AMD EPYC, Intel Xeon).", "HSE06 single point in VASP, 4 runs (164 atoms): 1,535 to 2,508 s each on 16 vCPUs (AMD EPYC)."]}